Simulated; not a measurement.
{"formula": "LiSr3AuO6", "space_group": "R-3c", "property": "band gap under pressure", "method": {"name": "r²SCAN, from cells of slightly less and more volume with the shape and atoms relaxed, at 0 K", "program": "dft", "known_error": "In our tests of r²SCAN on nine mostly stiff crystals without moments, the gap's dE/d ln V was on average 1.0 eV from the measured one and its dE/dP 7 meV per GPa, though a soft crystal's error per GPa can be many times that."}, "notes": ["The slopes leave out spin–orbit coupling, which can change them.", "The remaining notes are on the crystal's structure and ground state.", "In our tests on compounds of Rh, Ir, Pd, Pt or Au with oxygen or a halogen, the gap in r²SCAN was typically 30 to 50% narrower than HSE06's, which may itself be too wide."], "values": {"gap_slope_with_pressure_meV_per_GPa": 17.1, "gap_slope_with_log_volume_eV": -1.74, "least_direct_gap_slope_with_log_volume_eV": -1.38, "hydrostatic_bulk_modulus_GPa": 102}, "structure": {"cell": {"a": 9.657, "c": 11.214}, "sites": [["Li", "6a", 0, 0, 0.25], ["Sr", "18e", 0.3597, 0, 0.25], ["Au", "6b", 0, 0, 0], ["O", "36f", 0.0225, 0.1768, 0.3927]], "relaxed_in": "r²SCAN", "starting_structure": "a calculated one from the Open Quantum Materials Database"}, "ground_state": {"method": "r²SCAN", "program": "dft", "energy_above_hull_meV_per_atom": 0, "band_gap_eV": 2.53, "band_gap_with_spin_orbit_eV": 2.54, "magnetic_order": "none"}, "notes_on_the_results": {"notes": ["With 2% less and more volume (steps of 0.02 in ln V), and the shape and atoms relaxed, the pressure changes by +2.11 and −1.95 GPa, which is a bulk modulus of 102 GPa. Each 1% of volume changes a by 0.31% and c by 0.38%.", "The r²SCAN gap changes by +34 meV when squeezed and by −36 meV when stretched, so dE/d ln V is −1.74 eV and dE/dP is 17.1 meV per GPa.", "The least direct gap changes by +27 meV when squeezed and by −29 meV when stretched, so its dE/d ln V is −1.38 eV and its dE/dP is 13.6 meV per GPa."]}, "run_times": {"this_property": ["r²SCAN relaxation in a fixed cell, 5 runs (22 atoms, 128 k-points): from 10 s (1 step) to 17 s (3 steps) on 16 vCPUs (Intel Xeon), summing to 72 s.", "r²SCAN single point with band energies, 3 runs (22 atoms, 32 k-points, bands at 24 k-points): 26 to 30 s each on 4 vCPUs (Intel Xeon), summing to 84 s.", "Together these used 25 vCPU-minutes."]}}